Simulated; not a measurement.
{"formula": "Er2OS2", "space_group": "P2_1/c", "property": "relaxed structure and formation energy", "method": {"name": "r²SCAN", "program": "our DFT code", "known_error": "On compounds of trivalent lanthanides with 4f in the core in our tests, it missed measured volumes by 1.5% and five formation enthalpies by 0.1 eV per atom on average. Its competing phases and elements may have used one too. Put on one zero, their energies agreed within 0.13 meV per atom in nine of ten, but about one magnetic run in fifty ended in another state."}, "notes": ["A learned potential took the relaxation's first steps, and DFT finished it. No distortion of lower symmetry was looked for, except any that an order of spins or orbitals brings, so the crystal may be unstable against one.", "The hull is built from a list of measured and predicted phases of these elements, in the same method. Most of those were relaxed by a learned potential and then loosely by DFT, which in a few left the potential's cell as it was.", "A label such as Er1 counts that element's sites, in the structure's order.", "Er is calculated as trivalent, with its 4f electrons held in the core, so their moment and levels are left out. Its PAW file is pslibrary's, regenerated with an added f projector that was set by agreement with VASP.", "Holding 4f in the core leaves false steps in formation energy from one lanthanide to the next. In our tests against measurement, and relative to La₂O₃, the sesquioxides in plain r²SCAN are bound too weakly by 0.4 eV for each Pr, 0.25 for Nd and 0.1 for Sm, and too strongly by up to 0.1 for Tb to Er and 0.2 for Tm. Gd's and Lu's, with 4f in the valence, are 0.15 and 0.2 too weak on that scale. The steps are smaller in alloys. The energy above the hull mostly cancels these steps. A frozen 4f shell overstates the lanthanides' contraction. In our r²SCAN tests against measured cells, insulators' volumes were typically 2% too large with Pr or Nd and 1 to 2% too small with Dy to Tm, against 0.5% too large with Y, La or Lu.", "The gap in r²SCAN is usually too narrow, but the 4f levels that are left out, above all Pr's and Tb's, can really lie inside a wide gap, and make the real one narrower still."], "values": {"formation_energy_eV_per_atom": -2.98, "energy_above_hull_meV_per_atom": 16, "band_gap_eV": 3.03, "gap_is_direct": false, "least_direct_gap_eV": 3.11, "density_g_per_cm3": 7.39, "volume_Å3_per_atom": 18.62, "magnetic_order_without_4f_moments": "none", "dimensions_of_bonding": 3, "is_polar": false, "nearest_neighbours_Å": {"Er–O": 2.22, "Er–S": 2.7}, "neighbours": {"Er1": "3 O (1 at 2.22, 1 at 2.23 and 1 at 2.25 Å) and 4 S (2 at 2.75, 1 at 2.91 and 1 at 3.16 Å) [1 more S at 3.77 Å]", "Er2": "1 O at 2.22 Å and 6 S at 2.70 to 2.92 Å", "O": "4 Er (2 at 2.22, 1 at 2.23 and 1 at 2.25 Å)", "S1": "5 Er at 2.74 to 3.16 Å", "S2": "5 Er at 2.70 to 2.91 Å"}, "shortest_distances_of_other_pairs_Å": {"Er–Er": 3.48}, "lowest_mixture_of_other_formulas": [{"formula": "Er2S3", "space_group": "Ia-3", "share_of_atoms": 0.5, "formation_energy_eV_per_atom": -2.407, "structure_is_by_analogy": true}, {"formula": "Er2O2S", "space_group": "P-3m1", "share_of_atoms": 0.5, "formation_energy_eV_per_atom": -3.585, "structure_is_from": "the Materials Project"}], "energy_above_that_mixture_meV_per_atom": 16}, "structure": {"cell": {"a": 8.181, "b": 6.801, "c": 6.789, "beta": 99.55}, "sites": [["Er", "4e", 0.0753, 0.1453, 0.3236], ["Er", "4e", 0.3608, 0.5534, 0.2501], ["O", "4e", 0.1164, 0.087, 0.6499], ["S", "4e", 0.1809, 0.6321, 0.5786], ["S", "4e", 0.4242, 0.2227, 0.4694]], "relaxed_in": "r²SCAN", "before_relaxation": {"source": "a calculated one from the Materials Project", "space_group": "P2_1/c", "cell": {"a": 8.183, "b": 6.797, "c": 6.788, "beta": 99.55}, "sites": [["Er", "4e", 0.0751, 0.1453, 0.3236], ["Er", "4e", 0.3609, 0.553, 0.2499], ["O", "4e", 0.1164, 0.0871, 0.6498], ["S", "4e", 0.1809, 0.6322, 0.5789], ["S", "4e", 0.4243, 0.2228, 0.4692]]}}, "notes_on_the_results": {"notes": ["Through its 3 O and 4 S, Er1 shares a face with 1 Er, edges with 8 Er, and corners with 6 Er. Through its 1 O and 6 S, Er2 shares a face with 1 Er, edges with 8 Er, and corners with 8 Er.", "The formation energy is relative to hcp Er (taken without spin, though weak 5d moments would lower that metal by about 20 meV per atom in r²SCAN with 4f frozen), O₂ molecules and orthorhombic S₈.", "The Er₂S₃ in the mixture lies 11 meV per atom below a measured form, which is in space group P2_1/m (COD 1526828).", "Another structure of this formula, one built by analogy in space group Pnma, is level with the crystal, and its volume is about 3% larger.", "The relaxed crystal is itself among the listed phases, one from the Materials Project, and the Materials Project or the COD lists a sample in its space group.", "No moments survive from a start with parallel spins.", "The band gap is indirect, from Γ to a point near k = (0.5, 0.34, 0.01). The least direct gap lies at Γ. Here k is in the reciprocal axes of the conventional cell."]}, "run_times": {"relaxation_and_ground_state": ["The learned potential PET-OMat, first guess at the structure, which DFT may not use (20 atoms): 16 s on 4 vCPUs (AMD EPYC).", "Our DFT code, r²SCAN single point (20 atoms, 30 k-points, spin-polarised): 22 s on 4 vCPUs (AMD EPYC).", "Our DFT code, r²SCAN single point (20 atoms, 120 k-points): 11 s on 16 vCPUs (AMD EPYC).", "Our DFT code, r²SCAN relaxation (20 atoms, 30 k-points, 6 steps): 8 s on 16 vCPUs (AMD EPYC).", "Our DFT code, r²SCAN single point with band energies, 2 runs (20 atoms, 30 k-points): 8 s (bands at 28 k-points) and 15 s (bands at 85 k-points) on 16 vCPUs (AMD EPYC).", "Our DFT code, r²SCAN single point with band energies (20 atoms, 30 k-points, bands at 15 k-points): 17 s on 4 vCPUs (AMD EPYC).", "Together these used 15 vCPU-minutes."]}}